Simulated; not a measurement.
{"formula": "Y5PtTe4", "space_group": "I4/mmm", "property": "relaxed structure and formation energy", "method": {"name": "r²SCAN+rVV10", "program": "our DFT code", "known_error": "On compounds with a large volume per atom in our tests, it missed measured formation enthalpies by 0.06 eV per atom and volumes by 1.7% on average. Its competing phases and elements may have used any of our builds. Put on one zero, their energies agreed within 0.13 meV per atom in nine of ten, but about one magnetic run in fifty ended in another state."}, "notes": ["A learned potential took the relaxation's first steps, and DFT finished it. No distortion of lower symmetry was looked for, except any that an order of spins or orbitals brings, so the crystal may be unstable against one.", "The values with spin–orbit coupling rest on a further run, with no atom moved. All the others leave it out. In our tests on six compounds, our DFT code and VASP differed by 0.01 eV per atom on average in the coupling's effect on the formation energy.", "The hull is built from a list of measured and predicted phases of these elements, in the same method. Most of those were relaxed by a learned potential and then loosely by DFT, which in a few left the potential's cell as it was.", "In our tests the cohesive energies of 22 transition metals missed by 0.4 eV per atom on average, and a compound carries its elements' errors in proportion.", "The states at the Fermi level are averaged over about 0.1 eV.", "A label such as Y1 counts that element's sites, in the structure's order.", "The formation energy is relative to hcp Y (ferromagnetic in r²SCAN+rVV10, unlike the real metal; the moments lower that metal by about 40 meV per Y atom), fcc Pt and trigonal Te.", "Our list of phases has no other structure of this formula, so none was compared."], "structure": {"cell": {"a": 4.252, "c": 30.949}, "sites": [["Y", "2a", 0, 0, 0], ["Y", "4e", 0, 0, 0.2096], ["Y", "4e", 0, 0, 0.4138], ["Pt", "2b", 0, 0, 0.5], ["Te", "4e", 0, 0, 0.1051], ["Te", "4e", 0, 0, 0.3092]], "relaxed_in": "r²SCAN+rVV10", "before_relaxation": {"source": "a calculated one from the Alexandria database", "space_group": "I4/mmm", "cell": {"a": 4.269, "c": 31.321}, "sites": [["Y", "2a", 0, 0, 0], ["Y", "4e", 0, 0, 0.2101], ["Y", "4e", 0, 0, 0.4136], ["Pt", "2b", 0, 0, 0.5], ["Te", "4e", 0, 0, 0.1059], ["Te", "4e", 0, 0, 0.3092]]}}, "values": {"formation_energy_eV_per_atom": -1.487, "energy_above_hull_meV_per_atom": 85, "cohesive_energy_eV_per_atom": 5.27, "band_gap_eV": 0.0, "states_at_fermi_level_per_eV_per_atom": 0.45, "unenhanced_sommerfeld_coefficient_mJ_per_K2_per_mol_of_atoms": 1.06, "density_g_per_cm3": 6.82, "volume_Å3_per_atom": 27.98, "magnetic_order": "none", "formation_energy_with_spin_orbit_eV_per_atom": -1.476, "band_gap_with_spin_orbit_eV": 0.0, "states_at_fermi_level_with_spin_orbit_per_eV_per_atom": 0.45, "dimensions_of_bonding": 3, "is_polar": false, "nearest_neighbours_Å": {"Y–Pt": 2.67, "Y–Te": 3.06}, "neighbours": {"Y1": "4 Pt at 3.01 Å and 2 Te at 3.25 Å", "Y2": "6 Te (4 at 3.06, 1 at 3.08 and 1 at 3.23 Å) [YTe₆ octahedron, angles 79 to 101°]", "Y3": "1 Pt at 2.67 Å and 5 Te (4 at 3.06 and 1 at 3.24 Å)", "Pt": "6 Y (2 at 2.67 and 4 at 3.01 Å, the nearest two 180° apart) [octahedron, uneven bonds]", "Te1": "6 Y (4 at 3.06, 1 at 3.23 and 1 at 3.25 Å)", "Te2": "6 Y (4 at 3.06, 1 at 3.08 and 1 at 3.24 Å)"}, "shortest_distances_of_other_pairs_Å": {"Y–Y": 3.91}, "lowest_mixture_of_other_formulas": [{"formula": "Y6PtTe5", "space_group": "C2/m", "share_of_atoms": 0.96, "formation_energy_eV_per_atom": -1.583, "structure_is_from": "Alexandria"}, {"formula": "YPt", "space_group": "Pnma", "share_of_atoms": 0.04, "formation_energy_eV_per_atom": -1.322, "structure_is_from": "the Materials Project"}], "energy_above_that_mixture_meV_per_atom": 85}, "notes_on_the_results": {"notes": ["Through its 2 Te, Y1 shares corners with 10 Y (Y–Te–Y 79 to 180°). Through its 6 Te, Y2 shares edges with 12 Y, and corners with 6 Y (Y–Te–Y 158 to 180°). Through its 5 Te, Y3 shares edges with 8 Y, and corners with 9 Y (Y–Te–Y 79 to 180°). That count leaves out Pt.", "No lower state came from starting with parallel or opposed spins."]}, "run_times": {"relaxation_and_ground_state": ["The learned potential PET-MAD, first guess at the structure, which DFT may not use (10 atoms): 12 s on 4 vCPUs (AMD EPYC).", "Our DFT code, r²SCAN+rVV10 single point, 8 runs (10 atoms): from 10 s (128 k-points, light settings) to 21 s (128 k-points, spin-polarised, light settings) on 4 vCPUs (AMD EPYC), summing to 2.1 min.", "Our DFT code, r²SCAN+rVV10 single point, 4 runs (20 atoms, spin-polarised, light settings): from 13 s to 70 s (both of those: 64 k-points) on 16 vCPUs (AMD EPYC), summing to 2.1 min.", "Our DFT code, r²SCAN+rVV10 relaxation (10 atoms, 144 k-points, 6 steps): 12 s on 16 vCPUs (AMD EPYC).", "Our DFT code, r²SCAN+rVV10 single point with band energies (10 atoms, 243 k-points, bands at 106 k-points): 12 s on 16 vCPUs (AMD EPYC).", "Our DFT code, r²SCAN+rVV10 single point with density of states (10 atoms, 81 k-points, 648-point k-mesh for the density of states): 11 s on 16 vCPUs (AMD EPYC).", "Our DFT code, r²SCAN+rVV10+SOC single point with density of states (10 atoms, 81 k-points, 648-point k-mesh for the density of states): 26 s on 16 vCPUs (AMD EPYC).", "Together these used 59 vCPU-minutes."]}}